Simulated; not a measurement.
{"formula": "HfMo2", "space_group": "Fd-3m", "property": "formation and cohesive energy", "units": {"formation energy": "eV per atom", "cohesive energy": "eV per atom"}, "notes": ["The measured volume is a single paper's, mostly at room temperature, and other papers' can differ from it by 1 or 2%.", "These energies are for 0 K, without zero-point motion, and without spin–orbit coupling unless their method names it.", "The starting structure is a measured one from the Crystallography Open Database, with 6 atoms in the primitive cell.", "Each ground state has the lowest of a few collinear magnetic orders, which needn't be the real crystal's.", "A method without structure_from relaxed the crystal itself. Its time sums all of its runs on this crystal, with any search of magnetic orders. A method with structure_from starts from that ground state, whose runs its time leaves out, and so does one with relaxed_again_from, which then relaxes the crystal by its own method. Runs on elements and free atoms, which many crystals share, are mostly left out too. Machines differ, so like runs' times can differ severalfold. K-points are counted before symmetry."], "notes_on_several_methods": [{"methods": ["r²SCAN in our DFT code", "r²SCAN in VASP 6.6.1", "r²SCAN+rVV10", "r²SCAN+rVV10, corrected for spin–orbit coupling", "r²SCAN, corrected for spin–orbit coupling"], "note": "In tests, the formation energies of hafnium's oxides and nitrides differed by up to 0.07 eV per atom between programs that used the same functional."}], "calculated": {"learned potentials": [{"method": "MACE-MPA-0 (a learned potential that was trained on PBE), at its own relaxed structure and not DFT's", "program": "UPET 0.3.1; MACE 0.3.16; ASE 3.30", "values": {"formation energy": -0.177}, "vCPU_hours": 0.26, "longest_run": "The learned potentials MACE-MPA-0, PET-MAD, PET-OMat and PET-OMATPES, relaxation in each (24 atoms): 37 s on 4 vCPUs (AMD EPYC)", "time_is_shared_with": ["PET-MAD", "PET-OMATPES", "PET-OMat"]}, {"method": "PET-MAD (a learned potential that was trained on r²SCAN), at its own relaxed structure and not DFT's", "program": "UPET 0.3.1; MACE 0.3.16; ASE 3.30", "values": {"formation energy": -0.163}, "vCPU_hours": 0.26, "longest_run": "The learned potentials MACE-MPA-0, PET-MAD, PET-OMat and PET-OMATPES, relaxation in each (24 atoms): 37 s on 4 vCPUs (AMD EPYC)", "time_is_shared_with": ["PET-OMATPES", "PET-OMat", "MACE-MPA-0"]}, {"method": "PET-OMat (a learned potential that was trained on PBE), at its own relaxed structure and not DFT's", "program": "UPET 0.3.1; MACE 0.3.16; ASE 3.30", "values": {"formation energy": -0.161}, "vCPU_hours": 0.26, "longest_run": "The learned potentials MACE-MPA-0, PET-MAD, PET-OMat and PET-OMATPES, relaxation in each (24 atoms): 37 s on 4 vCPUs (AMD EPYC)", "time_is_shared_with": ["PET-MAD", "PET-OMATPES", "MACE-MPA-0"]}, {"method": "PET-OMATPES (a learned potential that was trained on r²SCAN), at its own relaxed structure and not DFT's", "program": "UPET 0.3.1; MACE 0.3.16; ASE 3.30", "values": {"formation energy": -0.172}, "vCPU_hours": 0.26, "longest_run": "The learned potentials MACE-MPA-0, PET-MAD, PET-OMat and PET-OMATPES, relaxation in each (24 atoms): 37 s on 4 vCPUs (AMD EPYC)", "time_is_shared_with": ["PET-MAD", "PET-OMat", "MACE-MPA-0"]}], "the local density approximation": [{"method": "LDA", "program": "our DFT code", "notes": ["Its PAW files were made for PBE, and in tests two programs' LDA formation energies typically differed by 0.01 eV per atom, and by 0.02 in oxides."], "values": {"formation energy": -0.153}, "volume_above_measured_percent": -4.0, "magnetic_order": "none", "vCPU_hours": 0.056, "longest_run": "Our DFT code, LDA relaxation (6 atoms, 7×7×7 k-mesh, 5 steps): 11 s on 4 vCPUs (AMD EPYC)"}], "GGAs": [{"method": "AM05", "program": "VASP 6.6.1", "values": {"formation energy": -0.152}, "volume_above_measured_percent": -2.5, "magnetic_order": "none"}, {"method": "BLYP", "program": "our DFT code", "values": {"formation energy": -0.173}, "volume_above_measured_percent": 4.7, "magnetic_order": "none", "vCPU_hours": 0.059, "longest_run": "Our DFT code, BLYP single point (6 atoms, 9×9×9 k-mesh): 9 s on 4 vCPUs (AMD EPYC)"}, {"method": "PBE", "program": "VASP 6.6.1", "values": {"formation energy": -0.163}, "volume_above_measured_percent": 1.0, "magnetic_order": "none"}, {"method": "PBE", "program": "our DFT code", "values": {"formation energy": -0.164}, "volume_above_measured_percent": 1.2, "magnetic_order": "none", "vCPU_hours": 0.061, "longest_run": "Our DFT code, PBE single point with band energies (6 atoms, 432 k-points, bands at 72 k-points): 10 s on 4 vCPUs (Intel Xeon)"}, {"method": "PBEsol", "program": "our DFT code", "values": {"formation energy": -0.158}, "volume_above_measured_percent": -1.9, "magnetic_order": "none", "vCPU_hours": 0.057, "longest_run": "Our DFT code, PBEsol relaxation (6 atoms, 7×7×7 k-mesh, 5 steps): 9 s on 4 vCPUs (AMD EPYC)"}, {"method": "PBEsol", "program": "VASP 6.6.1", "values": {"formation energy": -0.156}, "volume_above_measured_percent": -2.1, "magnetic_order": "none"}, {"method": "revPBE", "program": "our DFT code", "values": {"formation energy": -0.167}, "volume_above_measured_percent": 2.4, "magnetic_order": "none", "vCPU_hours": 0.058, "longest_run": "Our DFT code, revPBE relaxation (6 atoms, 7×7×7 k-mesh, 5 steps): 9 s on 4 vCPUs (AMD EPYC)"}, {"method": "RPBE", "program": "our DFT code", "values": {"formation energy": -0.168}, "volume_above_measured_percent": 2.9, "magnetic_order": "none", "vCPU_hours": 0.061, "longest_run": "Our DFT code, RPBE relaxation (6 atoms, 7×7×7 k-mesh, 5 steps): 13 s on 4 vCPUs (AMD EPYC)"}], "GGAs with dispersion forces": [{"method": "BEEF-vdW", "program": "VASP 6.6.1", "values": {"formation energy": -0.153}, "volume_above_measured_percent": 1.2, "magnetic_order": "none"}, {"method": "optB86b-vdW", "program": "VASP 6.6.1", "values": {"formation energy": -0.152}, "volume_above_measured_percent": -0.9, "magnetic_order": "none"}, {"method": "optB88-vdW", "program": "VASP 6.6.1", "values": {"formation energy": -0.157}, "volume_above_measured_percent": 0.5, "magnetic_order": "none"}, {"method": "PBE+D3", "program": "our DFT code", "values": {"formation energy": -0.139}, "volume_above_measured_percent": -1.6, "magnetic_order": "none", "vCPU_hours": 0.067, "longest_run": "Our DFT code, PBE+D3 single point with band energies (6 atoms, 432 k-points, bands at 83 k-points): 16 s on 4 vCPUs (Intel Xeon)"}, {"method": "rev-vdW-DF2", "program": "VASP 6.6.1", "values": {"formation energy": -0.151}, "volume_above_measured_percent": -0.7, "magnetic_order": "none"}, {"method": "revPBE+D3", "program": "our DFT code", "values": {"formation energy": -0.114}, "volume_above_measured_percent": -2.8, "magnetic_order": "none", "vCPU_hours": 0.073, "longest_run": "Our DFT code, revPBE+D3 single point with band energies (6 atoms, 432 k-points, bands at 83 k-points): 18 s on 4 vCPUs (Intel Xeon)"}, {"method": "rVV10", "program": "VASP 6.6.1", "values": {"formation energy": -0.142}, "volume_above_measured_percent": 3.0, "magnetic_order": "none"}, {"method": "vdW-DF-cx", "program": "VASP 6.6.1", "values": {"formation energy": -0.149}, "volume_above_measured_percent": -1.8, "magnetic_order": "none"}, {"method": "vdW-DF2", "program": "VASP 6.6.1", "values": {"formation energy": -0.149}, "volume_above_measured_percent": 6.7, "magnetic_order": "none"}, {"method": "vdW-DF3-opt2", "program": "VASP 6.6.1", "values": {"formation energy": -0.15}, "volume_above_measured_percent": -0.9, "magnetic_order": "none"}, {"method": "BEEF-vdW, with its ensemble's spread", "program": "VASP 6.6.1", "relaxed_again_from": "r²SCAN", "uncertainty_of_the_calculation": {"formation energy": 0.02}, "values": {"formation energy": -0.153}}], "meta-GGAs": [{"method": "LAK", "program": "VASP 6.6.1", "values": {"formation energy": -0.158}, "volume_above_measured_percent": 3.8, "magnetic_order": "none"}, {"method": "MS2", "program": "VASP 6.6.1", "values": {"formation energy": -0.12}, "volume_above_measured_percent": -1.5, "magnetic_order": "none"}, {"method": "OFR2", "program": "VASP 6.6.1", "notes": ["In our tests this functional took one or more elements, which it isn't run on, to energies that seem too low by over 0.1 eV per atom. A compound could do the same."], "values": {"formation energy": -0.155}, "volume_above_measured_percent": -1.5, "magnetic_order": "none"}, {"method": "revTPSS", "program": "VASP 6.6.1", "notes": ["In our tests this functional took one or more elements, which it isn't run on, to energies that seem too low by over 0.1 eV per atom. A compound could do the same."], "values": {"formation energy": -0.147}, "volume_above_measured_percent": -1.5, "magnetic_order": "none"}, {"method": "r²SCAN", "program": "our DFT code", "values": {"formation energy": -0.166, "cohesive energy": 6.04}, "volume_above_measured_percent": 0.2, "magnetic_order": "none", "vCPU_hours": 0.073, "longest_run": "Our DFT code, r²SCAN single point with band energies (6 atoms, 432 k-points, bands at 72 k-points): 19 s on 4 vCPUs (AMD EPYC 7R43)"}, {"method": "r²SCAN", "program": "VASP 6.6.1", "values": {"formation energy": -0.172, "cohesive energy": 6.06}, "volume_above_measured_percent": -0.1, "magnetic_order": "none"}, {"method": "r²SCAN", "program": "ABINIT 10.8.3", "values": {"formation energy": -0.172}, "volume_above_measured_percent": 0.3, "magnetic_order": "none"}, {"method": "r²SCAN+D3", "program": "our DFT code", "values": {"formation energy": -0.158}, "volume_above_measured_percent": -1.0, "magnetic_order": "none", "vCPU_hours": 0.081, "longest_run": "Our DFT code, r²SCAN+D3 single point with band energies (6 atoms, 432 k-points, bands at 83 k-points): 17 s on 4 vCPUs (Intel Xeon)"}, {"method": "r²SCAN+D4", "program": "our DFT code", "values": {"formation energy": -0.154}, "volume_above_measured_percent": -0.3, "magnetic_order": "none", "vCPU_hours": 0.074, "longest_run": "Our DFT code, r²SCAN+D4 relaxation (6 atoms, 7×7×7 k-mesh, 4 steps): 14 s on 4 vCPUs (AMD EPYC)"}, {"method": "r²SCAN+rVV10", "program": "our DFT code", "values": {"formation energy": -0.163, "cohesive energy": 6.39}, "volume_above_measured_percent": -0.6, "magnetic_order": "none", "vCPU_hours": 0.084, "longest_run": "Our DFT code, r²SCAN+rVV10 single point (6 atoms, 5×5×5 k-mesh, spin-polarised): 11 s on 4 vCPUs (AMD EPYC)"}, {"method": "r²SCAN-L", "program": "VASP 6.6.1", "notes": ["In our tests this functional took one or more elements, which it isn't run on, to energies that seem too low by over 0.1 eV per atom. A compound could do the same."], "values": {"formation energy": -0.158}, "volume_above_measured_percent": 0.7, "magnetic_order": "none"}, {"method": "SCAN", "program": "VASP 6.6.1", "values": {"formation energy": -0.143}, "volume_above_measured_percent": -1.4, "magnetic_order": "none"}, {"method": "r²SCAN+rVV10, corrected for spin–orbit coupling", "program": "our DFT code", "structure_from": "r²SCAN+rVV10", "spin_orbit_shift_from": {"formation energy": "r²SCAN+rVV10+SOC in our DFT code", "cohesive energy": "r²SCAN+rVV10+SOC in our DFT code"}, "values": {"formation energy": -0.165}, "vCPU_hours": 0.044, "longest_run": "Our DFT code, r²SCAN+rVV10+SOC single point with density of states (6 atoms, 6×6×6 k-mesh, 12×12×12 k-mesh for the density of states): 10 s on 16 vCPUs (AMD EPYC)"}, {"method": "r²SCAN, corrected for spin–orbit coupling", "program": "our DFT code", "structure_from": "r²SCAN", "spin_orbit_shift_from": {"formation energy": "r²SCAN+SOC in our DFT code", "cohesive energy": "r²SCAN+SOC in our DFT code"}, "values": {"formation energy": -0.168}, "vCPU_hours": 0.08, "longest_run": "Our DFT code, r²SCAN+SOC single point with density of states (6 atoms, 6×6×6 k-mesh, 12×12×12 k-mesh for the density of states): 72 s on 4 vCPUs (AMD EPYC 7R43)"}], "hybrid functionals": [{"method": "B3LYP", "program": "our DFT code", "values": {"formation energy": -0.173}, "volume_above_measured_percent": 2.1, "magnetic_order": "none", "vCPU_hours": 2.0, "longest_run": "Our DFT code, B3LYP relaxation (6 atoms, 5×5×5 k-mesh, 5 steps): 4.4 min on 16 vCPUs (Intel Xeon)"}, {"method": "HSE06", "program": "our DFT code", "values": {"formation energy": -0.153}, "volume_above_measured_percent": -0.7, "magnetic_order": "none", "vCPU_hours": 1.2, "longest_run": "Our DFT code, HSE06 single point (6 atoms, 5×5×5 k-mesh, spin-polarised): 2.4 min on 16 vCPUs (AMD EPYC)"}, {"method": "HSE06", "program": "VASP 6.6.1", "values": {"formation energy": -0.142}, "volume_above_measured_percent": -1.6, "magnetic_order": "ferromagnetic, too faint to trust"}, {"method": "HSE06+D3", "program": "our DFT code", "values": {"formation energy": -0.132}, "volume_above_measured_percent": -4.4, "magnetic_order": "none", "vCPU_hours": 0.97, "longest_run": "Our DFT code, HSE06+D3 relaxation (6 atoms, 5×5×5 k-mesh, 5 steps): 86 s on 16 vCPUs (AMD EPYC)"}, {"method": "HSEsol", "program": "our DFT code", "values": {"formation energy": -0.149}, "volume_above_measured_percent": -2.7, "magnetic_order": "none", "vCPU_hours": 0.69, "longest_run": "Our DFT code, HSEsol relaxation (6 atoms, 5×5×5 k-mesh, 5 steps): 57 s on 16 vCPUs (AMD EPYC)"}, {"method": "PBE0", "program": "our DFT code", "values": {"formation energy": -0.155}, "volume_above_measured_percent": -0.5, "magnetic_order": "ferromagnetic, too faint to trust", "vCPU_hours": 2.9, "longest_run": "Our DFT code, PBE0 relaxation (6 atoms, 5×5×5 k-mesh, spin-polarised, 4 steps): 7.0 min on 16 vCPUs (AMD EPYC)"}, {"method": "r²SCAN0", "program": "our DFT code", "values": {"formation energy": -0.158}, "volume_above_measured_percent": -0.9, "magnetic_order": "ferromagnetic, too faint to trust", "vCPU_hours": 1.9, "longest_run": "Our DFT code, r²SCAN0 single point (6 atoms, 5×5×5 k-mesh, spin-polarised): 2.1 min on 16 vCPUs (Intel Xeon)"}, {"method": "r²SCANh", "program": "our DFT code", "values": {"formation energy": -0.167}, "volume_above_measured_percent": -0.4, "magnetic_order": "none", "vCPU_hours": 1.0, "longest_run": "Our DFT code, r²SCANh single point (6 atoms, 5×5×5 k-mesh, spin-polarised): 74 s on 16 vCPUs (AMD EPYC)"}, {"method": "HSE06, corrected for spin–orbit coupling", "program": "our DFT code", "structure_from": "HSE06", "spin_orbit_shift_from": {"formation energy": "r²SCAN+SOC in our DFT code"}, "values": {"formation energy": -0.155}, "vCPU_hours": 0.049, "longest_run": "Our DFT code, r²SCAN+SOC single point with density of states (6 atoms, 6×6×6 k-mesh, 12×12×12 k-mesh for the density of states): 11 s on 16 vCPUs (AMD EPYC)"}], "the RPA": [{"method": "RPA", "program": "VASP 6.6.1", "structure_from": "r²SCAN", "uncertainty_of_the_calculation": {"formation energy": 0.04, "cohesive energy": 0.12}, "notes": ["The RPA's orbitals, r²SCAN's and not PBEsol's, were chosen here partly because they matched measured energies and volumes slightly better, in tests that may have included this crystal."], "values": {"formation energy": -0.13, "cohesive energy": 6.47}}]}, "without_a_value": [{"methods": ["PBE+U in our DFT code"], "why": "Our set-up doesn't run it: PBE+U's Hubbard U and elements' energies were fitted to oxides, and don't hold in an alloy."}, {"methods": ["AFQMC on cohesion, on r²SCAN in our DFT code"], "why": "Our set-up doesn't run it: AFQMC isn't set up for Hf, for want of an atomic dataset with which its Hartree–Fock and RPA parts are known to be sound."}, {"methods": ["diffusion Monte Carlo on cohesion, on r²SCAN in our DFT code"], "why": "Our set-up doesn't run it: This tool has no energy for a free atom of Hf."}]}